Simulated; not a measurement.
{"formula": "Mg14TiCu", "space_group": "P-6m2", "property": "electric field gradients and quadrupole couplings", "method": {"name": "r²SCAN", "program": "dft", "known_error": "In our tests on 74 crystals, none a known magnet or with a U, 83 quadrupole couplings lay typically 10% from the measured ones, but small ones can be far off, and in four salts with nearly degenerate d orbitals Fe's Mössbauer splittings were mostly 1.6 to 3 times too large."}, "notes": ["The gradients are those of the magnetic state, whose order, uneven filling of the orbitals or slight distortion can give a site a gradient or an asymmetry that the structure's symmetry forbids.", "The remaining notes are on the crystal's structure and ground state.", "r²SCAN can give a metal moments that are too large, or that the real one lacks, and can choose the wrong order."], "caution": "Some of these results are doubtful; see the notes after them.", "values": {"sites": null}, "structure": {"cell": {"a": 6.264, "c": 9.96}, "sites": [["Mg", "2g", 0, 0, 0.2433], ["Mg", "3j", 0.8297, 0.1703, 0], ["Mg", "3k", 0.8354, 0.1646, 0.5], ["Mg", "6n", 0.4936, 0.5064, 0.2563], ["Ti", "1c", "1/3", "2/3", 0], ["Cu", "1d", "1/3", "2/3", 0.5]], "relaxed_in": "r²SCAN", "starting_structure": "a calculated one from the Alexandria database"}, "ground_state": {"method": "r²SCAN", "program": "dft", "energy_above_hull_meV_per_atom": 78, "magnetic_order": "antiferromagnetic"}, "notes_on_the_results": {"notes": ["The gradients are for atoms at rest. Vzz is the tensor's principal value of largest size, in 10²¹ V/m², and η its asymmetry. C_Q is the size of eQVzz/h, for ⁶³Cu, which has spin 3/2 and Q = −220 mb (Stone, IAEA, INDC(NDS)-0833, 2021). A site's number counts its element's sites in the structure's order. None is given as a value, since a gradient at Cu didn't settle.", "The gradient at Cu didn't settle, since its Vzz of about +0.24 changes by 0.08 on a coarser mesh of k-points.", "Vzz at other sites: Mg1 −0.17, Mg2 −1.18 to −1.10, Mg3 +0.21, Mg4 −0.55 to −0.51, Ti −0.64.", "At another element's site that isn't called unsure, a coarser mesh of k-points may change the gradient by up to a quarter, or by 0.04 × 10²¹ V/m² where it is small."]}, "run_times": {"this_property": ["r²SCAN single point with electric field gradients, 2 runs (32 atoms, spin-polarised): 60 s (96 k-points) and 1.8 min (160 k-points) on 16 vCPUs (AMD EPYC)."]}}